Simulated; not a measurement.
{"subject": "A step of wet etching: the Si–N bond of Si(OH)₃–NHSiH₃, attacked in water by H₃O⁺ (hydrolysis), with 4 further water molecules", "context": "The cluster is a free molecule that stands for one site of silicon nitride, with no lattice to hold it. The etchant is met in acid baths. Clusters and etchants are crossed systematically, so this needn't be a workable etch, and one step's rate isn't a film's etch rate.", "cluster_smiles": "O[Si:1](O)(O)[NH:2][SiH3]", "etchant_smiles": "[OH3+:3]", "numbered_atoms": "1 is the centre, 2 leaves it, and 3 or an atom like it attacks. Protons on N, O, S and halogens are free to move, so the names are of the starting forms.", "total_charge": 1, "method": {"search": "A learned potential (OrbMol-v2), with a correction for the solvent that we fitted to DFT, searched at random for the complexes, intermediates and saddles, with protons passing directly or by way of the other molecules. It kept only paths on which the named etchant breaks the named bond, though a water may bind the centre too, and which leave the cluster's other bonds whole. So an attack by another of the molecules, on another bond or on a capping group may be faster. Most of that search ran on a quicker network that we taught to copy the potential, which then refined the lowest. All structures are closed shells, so no path by way of radicals, or of the solid's own electrons and holes, was searched.", "structures_and_vibrations": "B3LYP-D4 in PySCF, in a C-PCM continuum of water with SMD's radii (but at least 2 Å for metals), then converged the lowest candidates, followed each saddle downhill to both its ends by relaxations in short steps, and gave the vibrations, by differences of its forces. Its basis is def2-SVP on H to F, and def2-TZVP on heavier atoms without the main groups' f functions, with diffuse functions on N, chalcogens and halogens. Every structure, vibration and energy here is from DFT or beyond. ", "energies": "Final energies are single points by PySCF, in the def2-TZVPD basis with density fitting, in SMD's continuum of water at 25 °C, with SMD18's radii for Br and I and at least 2 Å for each metal. Elements past Kr have def2's scalar-relativistic core potentials, and there is no other relativity, no spin–orbit coupling and no counterpoise correction. The second continuum is C-PCM, with 1.2 times the van der Waals radii (1.32 Å for H, and at least 2.4 Å for metals) and no surface tensions. The values in a vacuum are on the same structures. There most ions with two or more negative charges don't bind their last electrons, which only the basis holds in. CCSD(T) is a composite estimate of its basis limit in a vacuum, with ωB97M-V's solvation energy added: Hartree–Fock in quadruple zeta, MP2's correlation extrapolated from triple and quadruple zeta (both by PySCF), and Psi4's DLPNO-CCSD(T) less its local MP2 in triple zeta, with its normal cut-offs, but for a tight one on pairs and looser ones on triples. The bases are jun-cc-pV(n+d)Z for H, B to F and Al to Cl, cc-pwCVnZ for the d block, and aug-cc-pwCVnZ less its highest diffuse shell for the heavier p block, with core potentials from Cu on. The d block's outer cores and the heavier p block's d shells are correlated, and other cores are frozen. On 14 small reactions of ours, the local approximation was 0.014 eV (0.6% of their mean size) from canonical CCSD(T) on average, and at most 0.04 eV (3%), and bound every complex a little too weakly.", "charges_and_bond_orders": "Charges, Wiberg's bond orders (both in intrinsic atomic orbitals) and frontier levels are ωB97M-V's in SMD. Atoms are numbered by their lines in that point's own structure, and angles are in degrees.", "free_energies": "A free energy adds to each method's energy the zero-point and thermal terms of a rigid rotor and harmonic oscillator, with Grimme's free-rotor entropy for soft modes, at 1 mol/L. Each state is the lowest arrangement that was found for it, with no symmetry number or entropy of conformers, so values are for one bond. Changes of conformer and of hydrogen bonds, the moves of protons away from an intermediate's centre or within the reactants' and products' complexes, and a metal's uptake of water are all taken to be fast.", "barriers_and_rates": "The barrier is the largest rise in free energy along the path, from the separate reactants, their complex, or any intermediate that is reached before that rise's top. B3LYP-D4, with estimated thermal terms, judges which minima off the path are so reached. But where such a minimum seemed deep enough to raise the barrier, and its way in lay within about 30 kJ/mol of that top, ωB97M-V at 25 °C settles it for all methods. Every method's barrier is along the path that is lowest by ωB97M-V, which needn't be its own lowest. Rates are Eyring's, with no tunnelling or recrossing. The continuum is that of pure water at 25 °C at every temperature, which is a rough stand-in for a hot or concentrated bath, and its own entropy is counted in the energy. Bringing molecules together costs a gas's entropy here, so a barrier from the separate reactants probably grows too fast with temperature, by roughly 15 kJ/mol in 100 K, and these rates give no reliable activation energy."}, "known_errors": "These calculations missed their check against measurements, in every method. On 31 measured rates of molecules in water, ωB97M-V's barriers are 13 kJ/mol (17%) off on average, which is over a hundredfold in rate. It orders 49 of 53 clearly different pairs of molecules' rates rightly, but its differences are about as far off as the measured ones are large. Against 19 etch rates of Si, Ge and their compounds, each taken as one site's barrier, it's 27 kJ/mol (30%) off, and orders only 16 of 21 clear pairs rightly, so it doesn't predict selectivities. Its 22 activation energies are 30 kJ/mol (51%) too low on average. No molecule tested an oxidation, fluoride's attack on Si, or any bond of Si or Ge but Si–O, and nothing tested HfO₂, ZrO₂, a low-k film or any III–V compound but AlN. For Si–N bonds, ωB97M-V's barriers are 38 kJ/mol (40%) too low on average against six etch rates of silicon nitride, and they wrongly make it faster than silica in dilute HF. Water's own path also runs in such a bath, so a barrier above water's doesn't mean that this etchant slows the step. In our own tests, three new searches in place of the one, with an earlier and less thorough way of following them up, moved 102 barriers by 4 kJ/mol (6%) on average, 13 of them by over 10, and by at most 26. Converging and vibrating the structures again in a triple-zeta basis on every atom moved 21 smaller cases' barriers by 1.2 kJ/mol (1.4%) on average, and by at most 4. The forces leave out the grid's response. Adding it, on a finer grid, moved 34 structures' free energies by 0.3 kJ/mol on average (0.4% of a typical barrier), and by at most 3.", "separate_reactants": {"about": "The zero of every level is the cluster alone at 1 mol/L, and the etchant together with its waters at 1 mol/L, each in the continuum.", "cluster": {"centre": "Si2", "centre's_charge": 1.91, "centre's_neighbours": [{"atoms": "Si2–N5", "group": "NH(Si), which leaves", "length_ang": 1.702, "bond_order": 0.78, "charge": -1.22, "hydrogen_bonds_accepted": 0}, {"atoms": "Si2–O1", "group": "OH", "length_ang": 1.643, "bond_order": 0.74, "charge": -0.91, "hydrogen_bonds_accepted": 0, "angle_from_the_leaving_atom": 114}, {"atoms": "Si2–O3", "group": "OH", "length_ang": 1.643, "bond_order": 0.74, "charge": -0.91, "hydrogen_bonds_accepted": 0, "angle_from_the_leaving_atom": 103}, {"atoms": "Si2–O4", "group": "OH", "length_ang": 1.643, "bond_order": 0.74, "charge": -0.91, "hydrogen_bonds_accepted": 0, "angle_from_the_leaving_atom": 115}], "highest_filled_eV": -9.897, "lowest_empty_eV": 0.642}, "etchant_with_its_waters": {"molecules": "H₃O⁺ + 4 H₂O", "highest_filled_eV": -11.973}}, "mechanism": "associative: the centre takes a new group, and the bond breaks afterwards", "lowest_path_found": [{"point": "the reactants' complex", "molecules": "Si₂H₈NO₃⁺ + 5 H₂O", "free_energy_at_25_C_kJ_per_mol": {"ωB97M-V": 18.0, "PBE0-D3(BJ)": 13.5, "r²SCAN-D4": 15.4, "LC-ωPBE-D3(BJ)": 19.8, "ωB97M-V in C-PCM": 10.7}, "energy_without_thermal_terms_by_ωB97M-V_kJ_per_mol": -49.6, "centre": "Si2", "centre's_charge": 1.93, "centre's_neighbours": [{"atoms": "Si2–N5", "group": "NH₂(Si), which leaves", "length_ang": 1.815, "bond_order": 0.56, "charge": -0.99, "hydrogen_bonds_accepted": 0}, {"atoms": "Si2–O1", "group": "OH", "length_ang": 1.62, "bond_order": 0.79, "charge": -0.9, "hydrogen_bonds_accepted": 0, "angle_from_the_leaving_atom": 102}, {"atoms": "Si2–O3", "group": "OH", "length_ang": 1.616, "bond_order": 0.8, "charge": -0.93, "hydrogen_bonds_accepted": 0, "angle_from_the_leaving_atom": 107}, {"atoms": "Si2–O4", "group": "OH", "length_ang": 1.613, "bond_order": 0.81, "charge": -0.93, "hydrogen_bonds_accepted": 0, "angle_from_the_leaving_atom": 108}]}, {"point": "saddle 1", "what": "Between the two ends of its descents, Si2–O10 forms.", "unstable_mode_per_cm": "140i", "that_mode_mostly_changes": ["Si2–O10"], "free_energy_at_25_C_kJ_per_mol": {"ωB97M-V": 31.3, "PBE0-D3(BJ)": 35.5, "r²SCAN-D4": 32.3, "LC-ωPBE-D3(BJ)": 36.1, "ωB97M-V in C-PCM": 25.1}, "energy_without_thermal_terms_by_ωB97M-V_kJ_per_mol": -44.2, "centre": "Si2", "centre's_charge": 1.88, "centre's_neighbours": [{"atoms": "Si2–N5", "group": "NH₂(Si), which leaves", "length_ang": 1.889, "bond_order": 0.49, "charge": -0.94, "hydrogen_bonds_accepted": 0}, {"atoms": "Si2–O1", "group": "OH", "length_ang": 1.635, "bond_order": 0.77, "charge": -0.9, "hydrogen_bonds_accepted": 0, "angle_from_the_leaving_atom": 93}, {"atoms": "Si2–O3", "group": "OH", "length_ang": 1.62, "bond_order": 0.78, "charge": -0.93, "hydrogen_bonds_accepted": 0, "angle_from_the_leaving_atom": 99}, {"atoms": "Si2–O4", "group": "OH", "length_ang": 1.621, "bond_order": 0.79, "charge": -0.92, "hydrogen_bonds_accepted": 0, "angle_from_the_leaving_atom": 94}, {"atoms": "Si2–O10", "group": "OH₂", "length_ang": 2.331, "bond_order": 0.2, "charge": -0.74, "hydrogen_bonds_accepted": 0, "angle_from_the_leaving_atom": 174}]}, {"point": "intermediate 1", "what": "an adduct", "molecules": "Si₂H₁₀NO₄⁺ + 4 H₂O", "free_energy_at_25_C_kJ_per_mol": {"ωB97M-V": 9.8, "PBE0-D3(BJ)": 12.7, "r²SCAN-D4": 9.4, "LC-ωPBE-D3(BJ)": 10.7, "ωB97M-V in C-PCM": 5.1}, "energy_without_thermal_terms_by_ωB97M-V_kJ_per_mol": -60.1, "centre": "Si2", "centre's_charge": 1.86, "centre's_neighbours": [{"atoms": "Si2–N5", "group": "NH₂(Si), which leaves", "length_ang": 1.953, "bond_order": 0.43, "charge": -0.94, "hydrogen_bonds_accepted": 0}, {"atoms": "Si2–O1", "group": "OH", "length_ang": 1.66, "bond_order": 0.72, "charge": -0.92, "hydrogen_bonds_accepted": 0, "angle_from_the_leaving_atom": 88}, {"atoms": "Si2–O3", "group": "OH", "length_ang": 1.647, "bond_order": 0.74, "charge": -0.92, "hydrogen_bonds_accepted": 0, "angle_from_the_leaving_atom": 88}, {"atoms": "Si2–O4", "group": "OH", "length_ang": 1.658, "bond_order": 0.72, "charge": -0.92, "hydrogen_bonds_accepted": 0, "angle_from_the_leaving_atom": 88}, {"atoms": "Si2–O10", "group": "OH₂", "length_ang": 1.869, "bond_order": 0.44, "charge": -0.72, "hydrogen_bonds_accepted": 0, "angle_from_the_leaving_atom": 178}], "imaginary_modes_counted_as_real_per_cm": ["9i"]}, {"point": "saddle 2", "what": "Between the two ends of its descents, H25 moves from O9 to O8.", "unstable_mode_per_cm": "432i", "that_mode_mostly_changes": ["O8–H25", "O9–H25"], "free_energy_at_25_C_kJ_per_mol": {"ωB97M-V": 22.2, "PBE0-D3(BJ)": 21.6, "r²SCAN-D4": 16.2, "LC-ωPBE-D3(BJ)": 20.0, "ωB97M-V in C-PCM": 20.0}, "energy_without_thermal_terms_by_ωB97M-V_kJ_per_mol": -45.7, "note": "By ωB97M-V, with the thermal terms, it lies under a neighbouring minimum, and so is no barrier from that side.", "centre": "Si2", "centre's_charge": 1.86, "centre's_neighbours": [{"atoms": "Si2–N5", "group": "NH₂(Si), which leaves", "length_ang": 1.964, "bond_order": 0.43, "charge": -0.93, "hydrogen_bonds_accepted": 0}, {"atoms": "Si2–O1", "group": "OH", "length_ang": 1.66, "bond_order": 0.72, "charge": -0.9, "hydrogen_bonds_accepted": 0, "angle_from_the_leaving_atom": 87}, {"atoms": "Si2–O3", "group": "OH", "length_ang": 1.663, "bond_order": 0.73, "charge": -0.91, "hydrogen_bonds_accepted": 0, "angle_from_the_leaving_atom": 87}, {"atoms": "Si2–O4", "group": "OH", "length_ang": 1.657, "bond_order": 0.7, "charge": -0.9, "hydrogen_bonds_accepted": 1, "angle_from_the_leaving_atom": 88}, {"atoms": "Si2–O9", "group": "OH₂", "length_ang": 1.83, "bond_order": 0.48, "charge": -0.76, "hydrogen_bonds_accepted": 0, "angle_from_the_leaving_atom": 179}], "other_changing_bonds": [{"atoms": "O8–H25", "length_ang": 1.249, "bond_order": 0.38}, {"atoms": "O9–H25", "length_ang": 1.169, "bond_order": 0.46}]}, {"point": "intermediate 2", "what": "an adduct", "molecules": "Si₂H₉NO₄ + H₃O⁺ + 3 H₂O", "free_energy_at_25_C_kJ_per_mol": {"ωB97M-V": 29.5, "PBE0-D3(BJ)": 26.4, "r²SCAN-D4": 21.7, "LC-ωPBE-D3(BJ)": 27.6, "ωB97M-V in C-PCM": 28.2}, "energy_without_thermal_terms_by_ωB97M-V_kJ_per_mol": -51.1, "centre": "Si2", "centre's_charge": 1.86, "centre's_neighbours": [{"atoms": "Si2–N5", "group": "NH₂(Si), which leaves", "length_ang": 2.041, "bond_order": 0.39, "charge": -0.94, "hydrogen_bonds_accepted": 0}, {"atoms": "Si2–O1", "group": "OH", "length_ang": 1.667, "bond_order": 0.72, "charge": -0.91, "hydrogen_bonds_accepted": 0, "angle_from_the_leaving_atom": 85}, {"atoms": "Si2–O3", "group": "OH", "length_ang": 1.679, "bond_order": 0.68, "charge": -0.87, "hydrogen_bonds_accepted": 1, "angle_from_the_leaving_atom": 89}, {"atoms": "Si2–O4", "group": "OH", "length_ang": 1.727, "bond_order": 0.61, "charge": -0.89, "hydrogen_bonds_accepted": 1, "angle_from_the_leaving_atom": 175}, {"atoms": "Si2–O8", "group": "OH", "length_ang": 1.682, "bond_order": 0.66, "charge": -0.87, "hydrogen_bonds_accepted": 1, "angle_from_the_leaving_atom": 83}]}, {"point": "saddle 3", "what": "Between the two ends of its descents, Si2–N5 breaks.", "unstable_mode_per_cm": "170i", "that_mode_mostly_changes": ["Si2–N5"], "free_energy_at_25_C_kJ_per_mol": {"ωB97M-V": 33.5, "PBE0-D3(BJ)": 31.5, "r²SCAN-D4": 26.6, "LC-ωPBE-D3(BJ)": 34.3, "ωB97M-V in C-PCM": 33.1}, "energy_without_thermal_terms_by_ωB97M-V_kJ_per_mol": -42.0, "centre": "Si2", "centre's_charge": 1.9, "centre's_neighbours": [{"atoms": "Si2–N5", "group": "NH₂(Si), which leaves", "length_ang": 2.377, "bond_order": 0.23, "charge": -0.97, "hydrogen_bonds_accepted": 0}, {"atoms": "Si2–O1", "group": "OH", "length_ang": 1.645, "bond_order": 0.75, "charge": -0.9, "hydrogen_bonds_accepted": 0, "angle_from_the_leaving_atom": 86}, {"atoms": "Si2–O3", "group": "OH", "length_ang": 1.664, "bond_order": 0.69, "charge": -0.87, "hydrogen_bonds_accepted": 1, "angle_from_the_leaving_atom": 78}, {"atoms": "Si2–O4", "group": "OH", "length_ang": 1.659, "bond_order": 0.71, "charge": -0.87, "hydrogen_bonds_accepted": 1, "angle_from_the_leaving_atom": 84}, {"atoms": "Si2–O8", "group": "OH", "length_ang": 1.686, "bond_order": 0.65, "charge": -0.89, "hydrogen_bonds_accepted": 1, "angle_from_the_leaving_atom": 173}]}, {"point": "the products' complex", "molecules": "SiH₄O₄ + SiH₆N⁺ + 4 H₂O", "free_energy_at_25_C_kJ_per_mol": {"ωB97M-V": -35.2, "PBE0-D3(BJ)": -36.4, "r²SCAN-D4": -39.1, "LC-ωPBE-D3(BJ)": -32.8, "ωB97M-V in C-PCM": -46.5}, "energy_without_thermal_terms_by_ωB97M-V_kJ_per_mol": -103.1, "centre": "Si2", "centre's_charge": 1.95, "centre's_neighbours": [{"atoms": "Si2–N5", "group": "NH₃(Si), which leaves", "length_ang": 3.622, "bond_order": 0, "charge": -0.79, "hydrogen_bonds_accepted": 0}, {"atoms": "Si2–O1", "group": "OH", "length_ang": 1.626, "bond_order": 0.77, "charge": -0.93, "hydrogen_bonds_accepted": 0}, {"atoms": "Si2–O3", "group": "OH", "length_ang": 1.645, "bond_order": 0.71, "charge": -0.9, "hydrogen_bonds_accepted": 1}, {"atoms": "Si2–O4", "group": "OH", "length_ang": 1.634, "bond_order": 0.76, "charge": -0.91, "hydrogen_bonds_accepted": 0}, {"atoms": "Si2–O9", "group": "OH", "length_ang": 1.633, "bond_order": 0.76, "charge": -0.92, "hydrogen_bonds_accepted": 1}]}], "barrier": {"at_25_C_kJ_per_mol": {"ωB97M-V": 33.5, "PBE0-D3(BJ)": 35.5, "r²SCAN-D4": 32.3, "LC-ωPBE-D3(BJ)": 36.1, "ωB97M-V in C-PCM": 33.1}, "range_over_the_methods_kJ_per_mol": 3.8, "that_range_as_percent_of_ωB97M-V's_barrier": 11, "by_ωB97M-V_it_runs": "from the separate reactants to saddle 3", "its_parts_by_ωB97M-V_kJ_per_mol": {"energy_in_a_vacuum": -57.5, "the_continuum": 15.5, "zero_point_energy": 16.5, "thermal_enthalpy": -5.6, "minus_T_times_entropy": 64.5}, "the_same_rise_by_the_structures'_B3LYP-D4_kJ_per_mol": 41.8}, "rates": [{"celsius": 25, "barrier_by_ωB97M-V_kJ_per_mol": 33.5, "log10_of_the_rate_per_second_with_1_mol_per_L_of_etchant": {"ωB97M-V": 6.9, "PBE0-D3(BJ)": 6.6, "r²SCAN-D4": 7.1, "LC-ωPBE-D3(BJ)": 6.5, "ωB97M-V in C-PCM": 7.0}, "log10_of_the_dilute_rate_constant_from_the_separate_reactants_by_ωB97M-V_L_per_mol_s": 6.9}, {"celsius": 80, "barrier_by_ωB97M-V_kJ_per_mol": 45.5, "log10_of_the_rate_per_second_with_1_mol_per_L_of_etchant": {"ωB97M-V": 6.1, "PBE0-D3(BJ)": 5.9, "r²SCAN-D4": 6.4, "LC-ωPBE-D3(BJ)": 5.9, "ωB97M-V in C-PCM": 6.2}}, {"celsius": 160, "barrier_by_ωB97M-V_kJ_per_mol": 63.0, "log10_of_the_rate_per_second_with_1_mol_per_L_of_etchant": {"ωB97M-V": 5.4, "PBE0-D3(BJ)": 5.3, "r²SCAN-D4": 5.7, "LC-ωPBE-D3(BJ)": 5.3, "ωB97M-V in C-PCM": 5.4}}], "net_reaction": {"about": "That bond's reaction with the neutral reagent, between separate molecules in the continuum with no explicit water, each at 1 mol/L but for water, which is pure. Against eight measured equilibria, ωB97M-V's net reactions are 28 kJ/mol (109%) too favourable for the four in which HF replaces a borate's OH, and 6 (47%) off on average for the rest.", "smiles": "O + O[Si](O)(O)N[SiH3] >> N[SiH3] + O[Si](O)(O)O", "free_energy_at_25_C_kJ_per_mol": {"ωB97M-V": -37.4, "PBE0-D3(BJ)": -35.2, "r²SCAN-D4": -40.4, "LC-ωPBE-D3(BJ)": -33.6, "CCSD(T)": -36.3, "ωB97M-V in C-PCM": -41.5}, "energy_without_thermal_terms_by_ωB97M-V_kJ_per_mol": -22.4}, "other_saddles_or_held_points": {"about": "These are the structures' own B3LYP-D4 energies, with no thermal terms, above the reactants' complex. None is on the paths above.", "list": [{"between": ["the products' complex", "intermediate 1"], "is_a_saddle": true, "energy_kJ_per_mol": 40.1, "changing_bonds_ang": ["Si–N 2.40", "O–H 1.40", "O–H 1.07"]}]}, "starts_in_the_search": 10546, "series": ["Si–NHSiH₃, with NH₂ or OH on the centre, in which what changes is the number of OH groups on the centre", "Si–NHSiH₃, with OH or F on the centre, in which what changes is the number of F groups on the centre", "Si(OH)–NHSiH₃, with OH or NHSiH₃ on the centre, in which what changes is the number of NHSiH₃ groups on the centre", "Si(OH)₃ bound to N, in which what changes is the group that leaves", "Si(OH)₃ bound to SiH₃ through a bridge, in which what changes is the bridge", "Si(OH)₃–NHSiH₃ with each etchant"], "structures_ang": {"the separate cluster": ["O 0.000 -0.064 -2.437", "Si -0.489 0.270 -0.905", "O 0.130 1.678 -0.326", "O -2.114 0.338 -1.137", "N 0.019 -0.865 0.258", "Si 0.918 -0.615 1.723", "H 0.947 -0.204 -2.588", "H -0.049 2.507 -0.793", "H -2.675 0.465 -0.358", "H -0.240 -1.836 0.075", "H 2.266 -0.049 1.460", "H 1.068 -1.937 2.377", "H 0.219 0.311 2.650"], "the reactants' complex": ["O 2.070 -2.511 0.409", "Si 0.864 -1.462 0.675", "O -0.470 -2.207 1.201", "O 1.342 -0.202 1.562", "N 0.514 -0.858 -1.001", "Si 0.726 -1.965 -2.437", "O -0.626 2.604 -0.297", "O -0.547 1.563 2.205", "O -2.032 0.263 -0.862", "O -2.373 -0.447 1.859", "O 1.761 1.674 -1.345", "H 2.446 -3.044 1.126", "H -1.235 -1.647 1.511", "H 0.678 0.476 1.875", "H -0.487 -0.499 -0.994", "H 2.175 -2.090 -2.671", "H 0.038 -1.298 -3.560", "H 0.093 -3.248 -2.081", "H -0.821 3.525 -0.530", "H -0.602 2.089 1.366", "H 0.249 2.396 -0.701", "H -0.412 2.199 2.924", "H -1.855 0.330 2.178", "H -1.683 1.172 -0.719", "H 1.070 0.017 -1.165", "H -3.080 -0.599 2.505", "H -2.363 -0.008 0.019", "H 2.552 1.842 -0.807", "H 2.006 1.937 -2.247"], "saddle 1": ["O -1.860 2.448 -1.022", "Si -0.823 1.419 -0.287", "O 0.712 1.468 -0.801", "O -1.349 0.135 0.551", "N -0.656 2.516 1.240", "Si 0.172 1.771 2.691", "O 2.281 -0.683 -0.569", "O 0.584 -1.833 -2.346", "O -0.908 -2.422 -0.126", "O -1.234 0.168 -2.212", "O 1.352 -2.196 1.471", "H -2.115 2.234 -1.932", "H 1.313 0.679 -0.708", "H -1.269 -0.798 0.221", "H -0.167 3.378 0.961", "H -0.861 1.020 3.424", "H 1.254 0.913 2.179", "H 0.699 2.898 3.487", "H 3.244 -0.570 -0.565", "H 2.050 -1.207 0.244", "H -1.593 2.841 1.522", "H 0.918 -2.287 -3.134", "H 1.366 -1.490 -1.851", "H -1.608 -3.091 -0.161", "H -0.467 -2.426 -1.007", "H -0.566 -0.549 -2.361", "H -2.091 -0.285 -2.208", "H 0.486 -2.369 1.035", "H 1.137 -1.681 2.264"], "intermediate 1": ["O 0.383 1.934 -1.796", "Si -0.434 1.372 -0.464", "O 0.404 0.692 0.780", "O -2.061 1.647 -0.299", "N -0.118 3.110 0.369", "Si 1.545 3.397 1.030", "O 1.314 -1.699 -1.895", "O -2.370 -1.874 -0.117", "O -0.770 -3.599 1.325", "O -0.765 -0.253 -1.326", "O 1.319 -1.890 0.816", "H 0.407 1.364 -2.577", "H 0.673 -0.257 0.766", "H -2.670 1.005 -0.689", "H -0.367 3.839 -0.310", "H 1.574 2.872 2.406", "H 2.528 2.743 0.149", "H 1.750 4.864 1.031", "H 1.522 -1.854 -0.941", "H 2.067 -1.201 -2.250", "H -0.802 3.222 1.128", "H -1.854 -2.545 0.391", "H -2.929 -2.380 -0.726", "H -1.031 -3.724 2.252", "H -0.667 -4.496 0.968", "H -1.396 -0.909 -0.866", "H 0.044 -0.787 -1.629", "H 0.633 -2.553 1.068", "H 2.071 -2.039 1.409"], "saddle 2": ["O 0.027 -1.008 -2.574", "Si 0.364 -0.203 -1.162", "O 1.802 0.616 -1.002", "O -0.793 0.011 0.006", "N -0.341 1.405 -2.042", "Si -1.889 1.227 -2.964", "O -0.096 2.103 1.696", "O 1.238 -1.773 2.054", "O 0.988 -1.719 -0.348", "O 1.945 0.664 2.806", "O -1.477 -1.737 2.056", "H 0.129 -1.971 -2.572", "H 2.503 0.155 -0.520", "H -0.999 -0.693 0.662", "H 0.389 1.759 -2.674", "H -2.539 2.556 -2.971", "H -1.541 0.813 -4.336", "H -2.740 0.241 -2.276", "H -0.811 2.325 2.310", "H -0.465 1.406 1.105", "H -0.435 2.135 -1.326", "H 0.281 -1.824 2.300", "H 1.546 -0.863 2.354", "H 1.704 -2.203 -0.791", "H 1.162 -1.748 0.808", "H 2.768 0.968 2.393", "H 1.234 1.245 2.430", "H -1.921 -2.576 1.850", "H -2.034 -1.311 2.727"], "intermediate 2": ["O 0.692 -2.755 0.748", "Si 0.268 -1.240 0.195", "O -0.639 -1.170 -1.216", "O 1.750 -0.859 -0.606", "N -1.454 -1.552 1.245", "Si -1.326 -1.365 3.036", "O 2.532 1.693 -0.906", "O 0.384 0.106 1.197", "O -0.536 0.752 -3.121", "O -1.216 2.224 0.492", "O 0.257 2.633 -1.584", "H 1.598 -3.019 0.533", "H -1.565 -1.448 -1.196", "H 1.962 -1.402 -1.378", "H -2.173 -0.902 0.903", "H -1.610 0.045 3.358", "H -2.356 -2.243 3.641", "H 0.014 -1.784 3.480", "H 3.211 1.784 -1.592", "H 1.232 0.573 1.165", "H -0.074 1.920 -2.253", "H 2.323 0.720 -0.850", "H -0.719 1.469 0.890", "H 0.118 0.530 -3.802", "H -1.805 -2.487 1.005", "H -1.208 2.926 1.162", "H -0.528 -0.008 -2.482", "H -0.336 2.542 -0.753", "H 1.203 2.318 -1.311"], "saddle 3": ["O -0.349 -2.739 -1.027", "Si -0.109 -1.150 -0.674", "O 0.681 -0.719 0.725", "O -1.190 -0.074 -1.325", "N -1.796 -1.451 0.973", "Si -1.219 -2.227 2.463", "O 2.917 1.180 -1.214", "O 1.193 -0.855 -1.704", "O 1.216 2.856 -0.298", "O 0.243 1.763 1.825", "O -0.661 2.518 -2.002", "H -1.134 -3.197 -0.697", "H 1.640 -0.607 0.624", "H -2.109 -0.086 -1.026", "H -2.137 -0.505 1.175", "H -0.264 -3.299 2.107", "H -0.586 -1.199 3.312", "H -2.361 -2.832 3.193", "H 2.349 0.394 -1.425", "H 1.081 -1.082 -2.638", "H 1.951 2.204 -0.611", "H 3.582 0.864 -0.583", "H 0.280 0.820 1.540", "H 0.823 2.473 0.569", "H -2.596 -1.945 0.560", "H -0.698 1.963 1.947", "H 0.470 2.781 -1.006", "H -0.859 1.560 -1.859", "H -0.360 2.591 -2.922"], "the products' complex": ["O -0.998 -0.134 -1.096", "Si -1.918 -0.266 0.238", "O -1.983 1.273 0.814", "O -3.453 -0.708 -0.110", "N 0.408 2.478 -0.181", "Si 0.190 2.595 -2.001", "O 1.264 -1.581 -1.181", "O 0.781 -0.392 2.682", "O -1.293 -1.309 1.327", "O 2.167 0.392 0.458", "O 0.203 -3.499 0.408", "H -0.170 -0.674 -1.189", "H -2.492 1.481 1.612", "H 1.128 1.755 0.078", "H -0.473 2.194 0.298", "H 0.875 1.437 -2.595", "H -1.257 2.641 -2.261", "H 0.852 3.862 -2.372", "H -3.630 -1.595 -0.456", "H 0.981 -2.396 -0.690", "H 1.643 -1.876 -2.023", "H 1.256 -1.080 3.171", "H 1.390 -0.117 1.953", "H 0.707 3.367 0.240", "H -0.515 -0.992 1.879", "H 1.983 -0.341 -0.181", "H 3.127 0.523 0.454", "H -0.324 -4.183 -0.032", "H -0.451 -2.853 0.757"]}, "run_times": ["search by a learned potential (OrbMol-v2) plus a model of solvation (29 atoms): 845 s on 32 vCPUs (AMD EPYC).", "convergence of saddles, with the descents to their ends, by B3LYP-D4 in C-PCM water, in PySCF, 4 runs (29 atoms): 645 to 919 s each on 8 vCPUs (AMD EPYC, Intel Xeon).", "relaxation of the lowest candidates by B3LYP-D4 in C-PCM water, in PySCF, 4 runs (29 atoms): 334 to 541 s each on 8 vCPUs (AMD EPYC, Intel Xeon).", "vibrations by B3LYP-D4 in C-PCM water, in PySCF, 7 runs (29 atoms): 856 to 1,535 s each on 16 vCPUs (AMD EPYC, Intel Xeon).", "def2-TZVPD single points in PySCF, in four functionals in SMD water, and in ωB97M-V also in C-PCM and a vacuum, 13 runs (3 to 29 atoms): 18 to 1,234 s each on 4 vCPUs (AMD EPYC, Intel Xeon).", "search by a learned potential (OrbMol-v2) plus a model of solvation, 2 runs (13 to 16 atoms): 157 to 562 s each on 16 vCPUs (AMD EPYC).", "relaxation of the lowest candidates by B3LYP-D4 in C-PCM water, in PySCF, 5 runs (3 to 16 atoms): 17 to 172 s each on 4 vCPUs (AMD EPYC).", "vibrations by B3LYP-D4 in C-PCM water, in PySCF, 5 runs (3 to 16 atoms): 7 to 362 s each on 4 vCPUs (AMD EPYC).", "search by a learned potential (OrbMol-v2) plus a model of solvation, 3 runs (3 to 9 atoms): 10 to 208 s each on 4 vCPUs (AMD EPYC)."]}